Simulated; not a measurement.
{"formula": "KAg2InCl6", "space_group": "R3", "property": "orbital make-up of the electronic states", "method": {"name": "r²SCAN+rVV10, with Löwdin's projections of the states", "program": "our DFT code", "known_error": "In our tests on 61 crystals, our DFT code and VASP agreed within 0.05 eV on a centre and 1 point on a share nine times in ten, but another choice of orbitals often changes a share by 10 to 60% of itself, and typically moves a centre by 0.1 eV, or by 0.3 for an early metal's d and 0.7 for a metal's p."}, "notes": ["Our DFT code projects the states on free atoms' orbitals, made orthogonal by Löwdin's method, and our own script averages over energy, so counts and shares are approximate.", "A shell's centre is the mean energy of the middle 80% of its filled states, over all its element's atoms, and its marks are the means around their 10% and 90% points. Its count includes its share of the bonds, so a formally empty shell has one too.", "Energies are from the valence-band top, and states are counted down to −12 eV, or −17 for K 3p, In 5s, In 5p and Cl 3p. A shell may have gaps between its marks, so its centre is a mean and needn't be a level. Weight in a distant band can pull a mark far out, and the centre too.", "The shares of the highest filled and the lowest empty state are means over any states that are degenerate with them. Those within 0.3 eV can differ, since a flatter band nearby can outweigh that state.", "These states are calculated without spin–orbit coupling, which would split In 5p.", "The remaining notes are on the crystal's structure and ground state.", "r²SCAN+rVV10 puts Cu's and Ag's filled d levels too high, so such a compound's gap is typically 1 to 2 eV too narrow, and can close."], "caution": "Some of these results are doubtful; see the notes after them.", "structure": {"cell": {"a": 6.871, "c": 18.81}, "sites": [["K", "3a", 0, 0, 0], ["Ag", "3a", 0, 0, 0.189], ["Ag", "3a", 0, 0, 0.7111], ["In", "3a", 0, 0, 0.5173], ["Cl", "9b", 0.0236, 0.3569, 0.1103], ["Cl", "9b", 0.0725, 0.7163, 0.2677]], "relaxed_in": "r²SCAN+rVV10", "starting_structure": "a calculated one from the Alexandria database"}, "values": {"filled_shells": {"K 3p": {"electrons_per_atom": 6.0, "centre_eV": -12.47, "lower_mark_eV": -12.5, "upper_mark_eV": -12.4}, "Ag 4d": {"electrons_per_atom": 9.9, "centre_eV": -1.88, "lower_mark_eV": -3.5, "upper_mark_eV": -0.6}, "In 5s": {"electrons_per_atom": 0.8, "centre_eV": -7.32, "lower_mark_eV": -15.5, "upper_mark_eV": -5.1}, "In 5p": {"electrons_per_atom": 1.4, "centre_eV": null, "lower_mark_eV": null, "upper_mark_eV": -3.0}, "Cl 3p": {"electrons_per_atom": 5.5, "centre_eV": -2.84, "lower_mark_eV": -4.5, "upper_mark_eV": -1.1}}, "shares_within_0.3_eV_of_the_valence_band_top_percent": {"Ag 4d": 51, "Cl 3p": 47, "the rest": 1}, "shares_within_0.3_eV_of_the_conduction_band_bottom_percent": {"In 5s": 29, "Cl 3p": 17, "In 5p": 1, "Ag 4d": 1, "the rest": 52}, "shares_of_the_highest_filled_state_percent": {"Ag 4d": 50, "Cl 3p": 49, "the rest": 1}, "shares_of_the_lowest_empty_state_percent": {"In 5s": 26, "Cl 3p": 12, "In 5p": 1, "the rest": 61}}, "ground_state": {"method": "r²SCAN+rVV10", "program": "our DFT code", "energy_above_hull_meV_per_atom": 35, "magnetic_order": "none"}, "notes_on_the_results": {"notes": ["Part of In 5p lies far down, among the s bands, which pull its lower mark down to −15.1 eV, and can pull its centre too, which comes out at −8.45 eV, so neither is given as a value.", "The highest energy at which K 3p holds most of the states is −12.41 eV, and the next band begins 6.25 eV above that.", "The rest of the states lies in shells that aren't named, such as most elements' outer s, or in no orbital, as between the atoms. At the conduction-band bottom it is so large that the named shells are a poor description. Most metals' empty p shells aren't projected on, so their neighbours' counts and shares take in part of that weight."]}, "run_times": {"this_property": ["Our DFT code, r²SCAN+rVV10 single point with density of states (10 atoms, 5×5×5 k-mesh, 10×10×10 k-mesh for the density of states): 52 s on 16 vCPUs (Intel Xeon)."]}}